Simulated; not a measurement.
{"formula": "V2MnCoIr2Al2", "space_group": "P-4m2", "property": "plasma frequency and Fermi velocity", "method": {"name": "r²SCAN", "program": "The DFT code and BoltzTraP2 26.3.1", "known_error": "In our tests on 28 metals, its plasma frequencies missed the measured ones by 13% in the median and were mostly too high, most of all in the magnets Fe and FeSn, at 1.7 and 2.6 times the measured."}, "notes": ["BoltzTraP2 interpolated the bands from 189 irreducible k-points. The sums over the Fermi surface are at 300 K, without spin–orbit coupling. The plasma frequency is Drude's, unscreened. All electrons are taken to have one mean free path λ, which isn't calculated. Correlations that make electrons heavier are left out.", "These are the figures of the magnetic order that is given, and can change much with that order.", "The remaining notes are on the crystal's structure and ground state.", "r²SCAN puts the magnetic metals Cr, Fe and Co too low in energy beside many of their compounds, so one that has been made can seem unstable, most of all where that element is among its competing phases.", "r²SCAN can give a metal moments that are too large, or that the real one lacks, and can choose the wrong order."], "caution": "The crystal's structure or ground state is in some doubt; see the notes after the results.", "structure": {"cell": {"a": 4.208, "c": 5.967}, "sites": [["V", "2g", 0, 0.5, 0.2454], ["Mn", "1a", 0, 0, 0], ["Co", "1c", 0.5, 0.5, 0.5], ["Ir", "1b", 0.5, 0.5, 0], ["Ir", "1d", 0, 0, 0.5], ["Al", "2g", 0, 0.5, 0.739]], "relaxed_in": "r²SCAN", "starting_structure": "a calculated one from the Open Quantum Materials Database"}, "values": {"plasma_frequency_eV": 3.25, "rms_fermi_velocity_1e5_m_per_s": 3.34, "resistivity_times_mean_free_path_1e-16_ohm_m2": 16.2, "lowest_plasma_frequency_eV": 3.06, "highest_plasma_frequency_eV": 3.34, "resistivity_times_mean_free_path_along_best_axis_1e-16_ohm_m2": 15.1, "resistivity_times_mean_free_path_along_worst_axis_1e-16_ohm_m2": 19.0, "spin_polarisation_of_current_percent": 13}, "ground_state": {"method": "r²SCAN", "program": "dft", "energy_above_hull_meV_per_atom": 44, "magnetic_order": "ferrimagnetic", "kind_of_order_is_decided_in_this_method": false}, "notes_on_the_results": {"notes": ["The plasma frequency is 3.34 eV in the ab plane and 3.06 along c, with a root mean square of 3.25.", "The resistivity times λ is 15.1 × 10⁻¹⁶ Ω m² in the ab plane and 19.0 along c, with a harmonic mean of 16.2.", "The mean plasma frequency is 2.45 eV for the majority spin and 2.14 eV for the minority spin, which add in squares. In these sums the two spins have 0.34 and 0.14 states per eV and atom, with root-mean-square velocities of 2.99 and 4.06 × 10⁵ m/s. With one relaxation time, the current's spin polarisation is 13%, in favour of the majority spin.", "The remaining notes are on the crystal's structure and ground state.", "The magnetic order is undecided, since the lowest states are too close to rank with confidence."]}, "run_times": {"this_property": ["r²SCAN single point with band energies, 3 runs (8 atoms, 810 k-points, spin-polarised): from 17 s (bands at 84 k-points) to 29 s (bands at 320 k-points) on 16 vCPUs (AMD EPYC), summing to 65 s.", "BoltzTraP2, band interpolation and Boltzmann transport, 2 runs (8 atoms, 12 bands): 5 s (84 irreducible k-points) and 5 s (189 irreducible k-points) on 4 vCPUs (AMD EPYC).", "Together these used 18 vCPU-minutes."]}}